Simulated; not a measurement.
{"film": "amorphous In–Zn oxide (In:Zn = 1:3)", "defect": "two H in an oxygen vacancy", "method": "Plane-wave PAW DFT in VASP 6.6.1, with the potentials In_d, Ga_d_GW, Zn, O and H, at 450 eV, in a periodic amorphous cell of about 72 metal atoms, made self-consistent at the one k-point (¼, ¼, ¼). Each run begins with a rough one in PBEsol, which in a charged cell gives a BRMIX warning, as it starts from neutral atoms. Every run is a single point at a structure that r²SCAN relaxed in our DFT code, in a cell that a learned potential had quenched. A defect's structure is a minimum from a search about one site. It needn't be the lowest there, nor its charge the stable one. The cell has one defect for about 100 O, and a uniform background cancels any charge. Its O are matched to the perfect film's by the least movement, which also names any vacant site, and a distance from the defect is from the nearest of that site and its H. r²SCAN and LAK are meta-GGAs, and HSE06 is a screened hybrid. A shift is a core electron's binding energy, as XPS sees it, less its element's mean in the perfect cell. An initial-state shift has no hole, and is that of the depth of r²SCAN's 1s level, for the metals too. A shift with the hole comes from the cost in total energy of taking an electron from one atom's O 1s, In 3d, Ga 2p or Zn 2p shell and out of the cell, while the valence electrons relax, without spin, and the atoms and the other core electrons are held. That cost less the 1s level's depth is set against its mean over eight O, or two atoms of that metal, drawn at random from the perfect cell, and the difference is added to the initial-state shift. A defect's cell is aligned with the perfect one on the levels of the half of the atoms that lie furthest from the defect. The atoms described are any hydroxyl's O, the nearest metal to any H on metal and, where electrons are trapped, the nearby metal or pair of metals whose spheres gain most s electrons in r²SCAN. Beside an H, those must also match the metals that hold the electrons in our DFT code. If that leaves no O or no metal, the most changed one is added, which is that within 4 Å whose 1s level the defect moves most, up or down. In, Ga and Zn count as bonded to O within 2.65, 2.35 and 2.5 Å, and to H within 2.45, 2.2 and 2.25, and H to O within 1.3.", "film's_making": "The film is modelled by 7 cubic, periodic and stoichiometric cells of 153 atoms, with no surface and no hydrogen of their own. A learned potential cooled each from a melt, at 30 K/ps from 1,900 to 700 K, at no pressure. Most compositions were cooled more slowly, but those like this one then tend to crystallise. 3 more of this film's cells were dropped for beginning to crystallise. r²SCAN relaxed the cells to zero pressure, though a cube keeps a shear stress of about 1 GPa, and aged them: it put a vacancy (neutral, and +2) or a proton at each O, or a hydride beside each metal atom, relaxed, undid that and relaxed again, and kept any form that was over 0.04 eV lower with no O–O or metal–metal bond. A wider search can still find lower ones. A sputtered or ALD film isn't made so, and its structure may differ.", "known_errors": "An initial-state shift can have the wrong sign beside a defect: in our first 450 or so defects, r²SCAN's hole added 0.4 to 1.0 eV at a hydroxyl, and took 0.3 to 1.0 eV from a metal with trapped electrons, 0.2 ± 0.1 from a hydride's metal and 0.1 ± 0.2 from an O beside a vacancy. Beside a charged defect that was alone, with no free carriers, the shifts would be roughly 0.2 eV higher for each positive charge and lower for each negative one, which can be 100% of them, and that isn't added. The few drawn atoms leave the zero of the shifts with a hole unsure by about 0.04 eV, or 8% of a shift of 0.5 eV. In five defects' cells, a cutoff of 600 eV or four k-points moved r²SCAN's shifts by at most 0.01 eV, or 2% of their mean size. Between gases, such shifts were within about 5% of those of PySCF with all electrons, though each metal had only two or three gases. No larger cell was tried, and no second code has repeated a film.", "lab_check": "Against hydroxyls' measured O 1s shifts in eight crystalline hydroxides and oxyhydroxides, r²SCAN's were 14% (0.16 eV) off on average, mostly too small, which passes our bar of 25%. LAK's and HSE06's were 12% off. In amorphous InGaZnO₄, ZnGa₂O₄ and ZnAl₂O₄, seven separations of O 1s from a metal's line, less the same in that metal's own oxide, were 92% (0.23 eV) off in r²SCAN, which misses that bar, though the sources themselves scatter by 0.1 to 0.3 eV. The shifts of metal–metal bonds in GaSe and InSe had the right sign and were 33% too small, but are too few for a test. No shift at a vacancy or a hydride was checked.", "series": "XPS shifts: pairs of H in oxygen vacancies in amorphous In–Zn oxide (In:Zn = 1:3)", "cell": {"name": "cell 5, site 138", "atoms_with_no_defect": "In18 Zn54 O81", "side_Å": 12.4, "film's_density_g/cm³": 6.03}, "charge": "+2", "hydrogen_is": "one H on metal and a hydroxyl", "metals_about_the_vacant_site_in_the_perfect_film": "In3Zn", "atoms_within_4_Å_of_the_defect_or_described_below,_by_their_numbers_in_this_cell,_xyz_in_Å": "the vacant site: 0.16 -0.01 0.19; H 152: 0.00 0.00 0.00; H 153: 1.08 -2.57 2.87; O 148: 0.61 -2.25 3.65; Zn 55: 1.49 -1.12 0.33; In 1: -1.55 0.10 -0.81; O 147: 1.21 0.15 1.89; Zn 64: 1.17 -0.34 3.84; Zn 47: 1.55 -3.10 5.20; O 130: 3.18 -3.34 3.99; Zn 31: -1.39 -2.70 3.44; In 12: 0.04 1.93 1.98; O 101: 0.58 -2.44 -0.97; O 73: -0.45 1.70 -2.06; O 85: 2.85 -2.54 0.76; O 116: -1.24 -3.41 1.62; Zn 27: 3.56 -3.87 2.09; In 10: 1.62 1.25 -2.13; O 74: 2.65 -0.74 -1.48; O 91: -1.89 1.03 2.32; O 123: -1.88 -1.37 -2.26; O 142: 2.85 1.70 -0.51; O 139: -3.15 -0.99 0.28; O 104: -0.96 3.24 0.74; O 109: -2.99 1.66 -0.89; Zn 69: -0.32 -3.90 -0.12; O 100: 3.09 0.22 3.86; In 6: 3.13 1.17 1.89; In 7: -0.99 -5.52 2.43; In 16: 0.06 -2.00 -3.03; O 79: -1.68 -4.61 4.16; O 118: 2.69 -1.74 6.18; O 136: 0.50 -4.45 6.12; O 107: -1.93 -2.04 5.15; O 106: 0.88 -0.08 -3.72; O 144: 0.29 0.12 5.51; O 77: 1.99 2.97 1.88; O 122: 0.07 -5.69 0.66; In 4: 4.33 -1.32 4.77", "atoms": [{"line": "O 1s of atom 148", "is": "a hydroxyl's O", "neighbours_(and_how_many_O_each_metal_has)": "Zn at 2.00 Å (4 O), Zn at 2.01 Å (4 O), Zn at 2.07 Å (5 O); H at 0.968 Å", "from_the_defect_Å": 0.97, "in_the_perfect_film": "Zn at 1.93 Å (4 O), Zn at 1.96 Å (4 O), Zn at 1.97 Å (4 O), Zn at 2.18 Å (4 O)", "moved_from_there_Å": 0.3, "initial-state_shift_in_r²SCAN_eV": 1.19, "of_which_the_change_from_the_perfect_film_eV": 1.44, "shift_with_the_hole_eV": {"r²SCAN": 2.14, "LAK": 2.25, "HSE06": 2.19}}, {"line": "In 3d of atom 1", "is": "the nearest metal to an H on metal", "neighbours": "O at 2.09, 2.12, 2.22 and 2.31 Å; H at 1.75 Å; nearest metal In at 3.13 Å", "from_the_defect_Å": 1.75, "in_the_perfect_film": "O at 2.08, 2.08, 2.14, 2.17 and 2.24 Å; nearest metal In at 3.06 Å", "moved_from_there_Å": 0.11, "initial-state_shift_in_r²SCAN_eV": 0.19, "of_which_the_change_from_the_perfect_film_eV": 0.21, "shift_with_the_hole_eV": {"r²SCAN": -0.01, "LAK": -0.01, "HSE06": -0.03}}], "other_atoms_within_4_Å": {"columns": "the atom (and its neighbours), its distance from the defect in Å, its initial-state shift in r²SCAN, and the change in that from the perfect film, in eV", "rows": ["Zn 55 (4 O and 1 H, was 4 O) 1.74 0.49 0.29", "O 147 (In2Zn2) 2.01 0.36 0.60", "Zn 64 (4 O) 2.44 0.26 0.39", "Zn 47 (4 O) 2.44 0.46 0.11", "O 130 (In2Zn2) 2.50 0.41 0.10", "Zn 31 (5 O, was 4 O) 2.54 -0.08 0.09", "In 12 (5 O, was 6 O) 2.65 0.14 0.15", "O 101 (In2Zn2, was In2Zn) 2.69 -0.14 0.31", "O 73 (In2Zn2) 2.71 0.00 0.29", "O 85 (InZn3) 2.75 -0.36 -0.16", "O 116 (InZn3) 2.76 -0.19 -0.08", "Zn 27 (4 O) 2.91 -0.18 0.09", "In 10 (5 O) 2.95 0.66 0.59", "O 74 (In3Zn, was In3) 3.08 -0.22 0.30", "O 91 (In2Zn2) 3.14 -0.04 0.00", "O 123 (In2Zn2) 3.24 -0.10 0.06", "O 142 (In3Zn, was In2Zn2) 3.26 -0.17 -0.13", "O 139 (In2Zn2) 3.31 -0.04 -0.09", "O 104 (In2Zn) 3.46 -0.31 -0.03", "O 109 (In3Zn) 3.53 0.04 -0.05", "Zn 69 (4 O) 3.55 -0.17 -0.03", "O 100 (In2Zn2) 3.58 0.12 0.21", "In 6 (6 O, was 5 O) 3.62 -0.10 0.00", "In 7 (5 O) 3.63 -0.06 -0.06", "In 16 (5 O) 3.64 -0.02 0.11", "O 79 (In2Zn2) 3.67 -0.13 -0.12", "O 118 (InZn3) 3.78 0.46 0.17", "O 136 (InZn3) 3.80 0.32 -0.10", "O 107 (InZn3) 3.81 -0.29 -0.03", "O 106 (In2Zn2) 3.83 0.33 0.15", "O 144 (Zn4) 3.86 0.07 -0.04", "O 77 (In2Zn2) 3.89 0.10 -0.06", "O 122 (InZn3) 3.95 0.05 0.01", "In 4 (6 O) 3.97 0.26 0.07"]}, "initial-state_shifts_in_r²SCAN_of_the_cell's_79_O_other_than_a_hydroxyl's": {"mean_change_from_the_perfect_film_of_the_22_within_4_Å_eV": 0.06, "greatest_eV": {"here": 1.25, "at_the_same_sites_in_the_perfect_film": 0.92}, "number_over_+0.8_eV": {"here": 1, "at_the_same_sites_in_the_perfect_film": 1}}, "rough_addition_to_the_shifts_beside_the_defect_if_it_were_alone,_with_no_background_or_free_carriers,_as_a_point_charge_in_the_film's_calculated_static_permittivity_eV": 0.41, "mean_seconds_for_one_hole_on_16_vCPUs,_with_the_last_two_starting_from_r²SCAN's_orbitals": {"the start in PBEsol": 200, "r²SCAN": 341, "LAK": 504, "HSE06": 2200}, "run_times": ["r²SCAN ground state, with core levels and field gradients, in VASP, 2 runs (153 to 154 atoms): 433 to 571 s each on 16 vCPUs (AMD EPYC, Intel Xeon).", "single points with a core hole in r²SCAN, then LAK, then HSE06, in VASP, 2 runs (154 atoms): 2,993 to 3,497 s each on 16 vCPUs (AMD EPYC).", "LAK ground state, with core levels and field gradients, in VASP (154 atoms): 679 s on 16 vCPUs (AMD EPYC).", "HSE06 ground state, with core levels and field gradients, in VASP (154 atoms): 2,154 s on 16 vCPUs (Intel Xeon)."]}